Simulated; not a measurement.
{"formula": "K2Si4O9", "space_group": "P-1", "property": "effective masses", "method": {"name": "r²SCAN without spin–orbit coupling or phonons, as the bare bands' conductivity masses, averaged over each edge's carriers at 300 K", "program": "The DFT code and BoltzTraP2 26.3.1", "known_error": "We have no test on bands as narrow as its holes', whose masses depend strongly on the functional, and whose real carriers often hop as small polarons, while in our tests the electrons' masses of 12 semiconductors were 8% off HSE06's."}, "notes": ["A carrier's mass is the harmonic mean over directions.", "The distance to the next band is the least at one k-point, among the states within 0.1 eV of the edge.", "Values are capped at 50 mₑ. A heavier mass is only rough, and the interpolation's noise can make it far too light.", "Coordinates of k are in the reciprocal axes of the conventional cell.", "The remaining notes are on the crystal's structure and ground state.", "The gap in r²SCAN is typically 20 to 30% too narrow, by our tests."], "values": {"electron_mass_mₑ": 0.55, "electron_masses_by_direction_mₑ": {"at 25° from [1−11]": 0.54, "across that direction": 0.55}, "electron_density_of_states_mass_mₑ": 0.54, "effective_density_of_conduction_states_at_300_K_per_cm3": 9.9e+18, "conduction_bottom_at": "Γ", "distance_to_the_next_conduction_band_eV": 1.05, "hole_mass_mₑ": 18, "hole_masses_by_direction_mₑ": {"along [1−10]": 8.0, "at 29° from a": 28, "normal to the ab plane": "over 50"}, "hole_density_of_states_mass_mₑ": 16, "effective_density_of_valence_states_at_300_K_per_cm3": 1.6e+21, "valence_top_at": "zone-boundary point k = (0, 0.5, 0.5)", "distance_to_the_next_valence_band_eV": 0.01}, "structure": {"cell": {"a": 4.936, "b": 8.368, "c": 12.13, "alpha": 70.93, "beta": 89.74, "gamma": 89.05}, "sites": [["K", "2i", 0.2364, 0.4348, 0.1385], ["K", "2i", 0.2576, 0.9127, 0.6524], ["Si", "2i", 0.2048, 0.9418, 0.1459], ["Si", "2i", 0.2098, 0.6991, 0.3993], ["Si", "2i", 0.2842, 0.3174, 0.4462], ["Si", "2i", 0.2945, 0.8302, 0.9373], ["O", "2i", 0.0996, 0.2713, 0.5662], ["O", "2i", 0.1076, 0.9942, 0.86], ["O", "2i", 0.2317, 0.2052, 0.368], ["O", "2i", 0.2425, 0.8074, 0.0761], ["O", "2i", 0.2424, 0.5206, 0.3757], ["O", "2i", 0.2485, 0.6649, 0.9073], ["O", "2i", 0.2858, 0.8495, 0.2812], ["O", "2i", 0.3924, 0.1046, 0.0923], ["O", "2i", 0.4022, 0.7096, 0.5039]], "relaxed_in": "r²SCAN", "starting_structure": "a calculated one from the Materials Project"}, "ground_state": {"method": "r²SCAN", "program": "dft", "energy_above_hull_meV_per_atom": 0, "magnetic_order": "none"}, "notes_on_the_results": {"notes": ["Holes, whose edge lies at the zone-boundary point k = (0, 0.5, 0.5): 7.98 mₑ along [1−10], 27.6 at 29° from a and 130 normal to the ab plane, with a harmonic mean of 17.7. Their density-of-states mass, with all bands and valleys, is 16.2 mₑ. At the edge's own wavevector, the next band lies 0.04 eV lower. Among the states within 0.1 eV of the edge, that vertical distance falls to about 0.01 eV."]}, "run_times": {"this_property": ["r²SCAN single point with band energies, 5 runs (30 atoms, 24 k-points): from 17 s (bands at 61 k-points) to 38 s (bands at 320 k-points) on 16 vCPUs (AMD EPYC), summing to 2.5 min.", "BoltzTraP2, band interpolation and Boltzmann transport (30 atoms, 9 bands, 583 irreducible k-points): 7 s on 4 vCPUs (Intel Xeon).", "Together these used 40 vCPU-minutes."]}}